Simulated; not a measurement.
{"formula": "Sr2CdO2Cl2", "space_group": "C2/m", "property": "spin–orbit splittings at the band edges", "method": {"name": "r²SCAN with spin–orbit coupling", "program": "dft", "known_error": "In our tests on 11 semiconductors with no atom heavier than tellurium, r²SCAN's split-off energies were typically 5% under the measured ones (in Carrier and Wei, arXiv:cond-mat/0403409), while its gaps are usually too narrow, and its spin splittings have had only one test against measurement (Sakano et al., arXiv:1205.3005)."}, "notes": ["The bands, and so the gap, were made self-consistent with spin–orbit coupling, with no atom moved.", "The crystal has an inversion, which with time reversal keeps every level twofold, so no band's spins are split.", "Coordinates of k are in the reciprocal axes of the conventional cell.", "The remaining notes are on the crystal's structure and ground state.", "The gap in r²SCAN is typically 20 to 30% too narrow, by our tests."], "values": {"r²SCAN_gap_without_the_coupling_eV": 3.85, "r²SCAN_gap_with_the_coupling_eV": 3.84, "valence_top_at": "near k = (1.13, 0, −0.19)", "conduction_bottom_at": "Γ", "valence_spin_splitting_meV": 0, "valence_spin_splitting_coefficient_α_eV_Å": 0, "conduction_spin_splitting_meV": 0, "conduction_spin_splitting_coefficient_α_eV_Å": 0}, "structure": {"cell": {"a": 12.226, "b": 3.958, "c": 7.394, "beta": 121.86}, "sites": [["Sr", "4i", 0.1981, 0, 0.7539], ["Cd", "2a", 0, 0, 0], ["O", "4i", 0.183, 0, 0.0684], ["Cl", "4i", 0.4228, 0, 0.6385]], "relaxed_in": "r²SCAN", "starting_structure": "a calculated one, made by putting other elements into a structure from the Materials Project or the Crystallography Open Database and relaxing it with the learned potential PET-OMat"}, "ground_state": {"method": "r²SCAN", "program": "dft", "energy_above_hull_meV_per_atom": 25, "magnetic_order": "none"}, "notes_on_the_results": {"notes": ["Without the coupling, neither edge is a threefold level that lies clear of the other bands, so no split-off energy is given."]}, "run_times": {"this_property": ["r²SCAN+SOC single point with band energies (7 atoms, 60 k-points, with a search for the band edges over many further k-points): 6 s on 16 vCPUs (AMD EPYC)."]}}